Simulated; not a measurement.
{"formula": "SrLaNiTaO6", "space_group": "Cm", "property": "electric field gradients and quadrupole couplings", "method": {"name": "r²SCAN+U (U = 2.4 eV on Ni)", "program": "our DFT code", "known_error": "In our tests on 74 crystals, none a known magnet or with a U, 83 quadrupole couplings lay typically 10% from the measured ones, but small ones can be far off, and in four salts with nearly degenerate d orbitals Fe's Mössbauer splittings were mostly 1.6 to 3 times too large."}, "notes": ["The gradients are for atoms at rest. Vzz is the tensor's principal value of largest size. A coupling is the size of eQVzz/h, for the isotope's tabulated quadrupole moment Q (Stone, IAEA, INDC(NDS)-0833, 2021). A site's number counts its element's sites in the structure's order.", "Spin–orbit coupling is left out, which can move the gradients at and beside Ta. In our tests it moved some heavy elements' by next to nothing, and Bi's in Bi₂Se₃ by over half.", "The gradients are those of the magnetic state, whose order, uneven filling of the orbitals or slight distortion can give a site a gradient or an asymmetry that the structure's symmetry forbids. Where it makes a site's atoms differ, the largest is given. An NQR line leaves out the hyperfine field of that order, which would split it.", "The remaining notes are on the crystal's structure and ground state.", "In our tests on oxides of divalent Mn or Ni, the gap in r²SCAN with a U was mostly too narrow, by up to 1.8 eV.", "r²SCAN+U can choose the wrong magnetic order, or give one to a crystal that really has none."], "caution": "Some of these results are doubtful; see the notes after them.", "structure": {"cell": {"a": 29.413, "b": 5.608, "c": 7.937, "beta": 105.64}, "sites": [["Sr", "2a", 0, 0, 0], ["Sr", "2a", 0.0009, 0, 0.5164], ["Sr", "2a", 0.2017, 0, 0.7101], ["Sr", "2a", 0.605, 0, 0.1015], ["Sr", "2a", 0.608, 0, 0.6232], ["La", "2a", 0.204, 0, 0.206], ["La", "2a", 0.3989, 0, 0.9174], ["La", "2a", 0.4032, 0, 0.4054], ["La", "2a", 0.8074, 0, 0.3055], ["La", "2a", 0.8131, 0, 0.8381], ["Ni", "2a", 0.1029, 0, 0.8593], ["Ni", "2a", 0.3035, 0, 0.0621], ["Ni", "2a", 0.7047, 0, 0.4602], ["Ni", "2a", 0.9046, 0, 0.1617], ["Ni", "2a", 0.9039, 0, 0.6607], ["Ta", "2a", 0.1061, 0, 0.3665], ["Ta", "2a", 0.3016, 0, 0.5631], ["Ta", "2a", 0.5042, 0, 0.2629], ["Ta", "2a", 0.5043, 0, 0.7606], ["Ta", "2a", 0.7044, 0, 0.9601], ["O", "2a", 0.0894, 0, 0.5863], ["O", "2a", 0.1185, 0, 0.1314], ["O", "2a", 0.2886, 0, 0.7891], ["O", "2a", 0.3211, 0, 0.3375], ["O", "2a", 0.4886, 0, 0.9956], ["O", "2a", 0.519, 0, 0.5219], ["O", "2a", 0.6906, 0, 0.1921], ["O", "2a", 0.7223, 0, 0.738], ["O", "2a", 0.8876, 0, 0.3955], ["O", "2a", 0.915, 0, 0.9212], ["O", "4b", 0.0511, 0.2538, 0.84], ["O", "4b", 0.0532, 0.2512, 0.2688], ["O", "4b", 0.1526, 0.2458, 0.4434], ["O", "4b", 0.1565, 0.2514, 0.8816], ["O", "4b", 0.2537, 0.2543, 0.0609], ["O", "4b", 0.2548, 0.2442, 0.4593], ["O", "4b", 0.3514, 0.2441, 0.653], ["O", "4b", 0.3539, 0.2452, 0.0709], ["O", "4b", 0.454, 0.236, 0.6673], ["O", "4b", 0.456, 0.2381, 0.2514]], "relaxed_in": "r²SCAN+U (U = 2.4 eV on Ni)", "starting_structure": "a calculated one from the Materials Project"}, "values": {"sites": {"Sr1": {"Vzz_1e21_V_per_m2": -7.97, "asymmetry": 0.12, "isotope": "87Sr", "quadrupole_coupling_size_MHz": 58.8, "highest_NQR_line_MHz": 9.78}, "Sr2": {"Vzz_1e21_V_per_m2": -4.16, "asymmetry": 0.09, "isotope": "87Sr", "quadrupole_coupling_size_MHz": 30.7, "highest_NQR_line_MHz": 5.11}, "Sr3": {"Vzz_1e21_V_per_m2": -4.34, "asymmetry": 0.67, "isotope": "87Sr", "quadrupole_coupling_size_MHz": 32.0, "highest_NQR_line_MHz": 5.14}, "Sr4": {"Vzz_1e21_V_per_m2": -5.52, "asymmetry": 0.62, "isotope": "87Sr", "quadrupole_coupling_size_MHz": 40.7, "highest_NQR_line_MHz": 6.57}, "Sr5": {"Vzz_1e21_V_per_m2": 2.11, "asymmetry": 0.87, "isotope": "87Sr", "quadrupole_coupling_size_MHz": 15.6, "highest_NQR_line_MHz": 2.43}, "La1": {"Vzz_1e21_V_per_m2": -10.8, "asymmetry": 0.74, "Vzz_axis": "towards a neighbouring O", "isotope": "139La", "quadrupole_coupling_size_MHz": 53.8, "highest_NQR_line_MHz": 10.8}, "La2": {"Vzz_1e21_V_per_m2": 8.41, "asymmetry": 0.1, "Vzz_axis": "at 68° to its shortest bond (to O)", "isotope": "139La", "quadrupole_coupling_size_MHz": 41.9, "highest_NQR_line_MHz": 8.97}, "La3": {"Vzz_1e21_V_per_m2": -12.5, "asymmetry": 0.75, "Vzz_axis": "towards a neighbouring O", "isotope": "139La", "quadrupole_coupling_size_MHz": 62.3, "highest_NQR_line_MHz": 12.6}, "La4": {"Vzz_1e21_V_per_m2": -19.2, "asymmetry": 0.41, "Vzz_axis": "towards a neighbouring O", "isotope": "139La", "quadrupole_coupling_size_MHz": 95.5, "highest_NQR_line_MHz": 20.1}, "La5": {"Vzz_1e21_V_per_m2": -6.84, "asymmetry": 0.75, "Vzz_axis": "at 48° to its shortest bond (to O)", "isotope": "139La", "quadrupole_coupling_size_MHz": 34.1, "highest_NQR_line_MHz": 6.87}, "Ni1": {"Vzz_1e21_V_per_m2": 0.38, "asymmetry": 0.16, "isotope": "61Ni", "quadrupole_coupling_size_MHz": 1.49, "highest_NQR_line_MHz": 0.747}, "Ni2": {"Vzz_1e21_V_per_m2": 4.3, "asymmetry": 0.01, "isotope": "61Ni", "quadrupole_coupling_size_MHz": 16.9, "highest_NQR_line_MHz": 8.43}, "Ni3": {"Vzz_1e21_V_per_m2": -0.2, "asymmetry": 0.01, "isotope": "61Ni", "quadrupole_coupling_size_MHz": 0.784, "highest_NQR_line_MHz": 0.392}, "Ni4": {"Vzz_1e21_V_per_m2": -4.3, "asymmetry": 0.04, "isotope": "61Ni", "quadrupole_coupling_size_MHz": 16.8, "highest_NQR_line_MHz": 8.42}, "Ni5": {"Vzz_1e21_V_per_m2": -6.33, "asymmetry": 0.02, "isotope": "61Ni", "quadrupole_coupling_size_MHz": 24.8, "highest_NQR_line_MHz": 12.4}, "Ta1": {"Vzz_1e21_V_per_m2": -16.8, "asymmetry": 0.3, "isotope": "181Ta", "quadrupole_coupling_size_MHz": 1290, "highest_NQR_line_MHz": 274}, "Ta2": {"Vzz_1e21_V_per_m2": -8.15, "asymmetry": 0.07, "isotope": "181Ta", "quadrupole_coupling_size_MHz": 625, "highest_NQR_line_MHz": 134}, "Ta3": {"Vzz_1e21_V_per_m2": 20.3, "asymmetry": 0.42, "isotope": "181Ta", "quadrupole_coupling_size_MHz": 1556, "highest_NQR_line_MHz": 327}, "Ta4": {"Vzz_1e21_V_per_m2": 36.3, "asymmetry": 0.26, "isotope": "181Ta", "quadrupole_coupling_size_MHz": 2784, "highest_NQR_line_MHz": 592}, "Ta5": {"Vzz_1e21_V_per_m2": 3.9, "asymmetry": 0.68, "isotope": "181Ta", "quadrupole_coupling_size_MHz": 299, "highest_NQR_line_MHz": 61.0}, "O1": {"Vzz_1e21_V_per_m2": -2.21, "asymmetry": 0.75, "isotope": "17O", "quadrupole_coupling_size_MHz": 1.37, "highest_NQR_line_MHz": 0.378}, "O2": {"Vzz_1e21_V_per_m2": 1.63, "asymmetry": 0.18, "isotope": "17O", "quadrupole_coupling_size_MHz": 1.01, "highest_NQR_line_MHz": 0.301}, "O3": {"Vzz_1e21_V_per_m2": -1.77, "asymmetry": 0.07, "isotope": "17O", "quadrupole_coupling_size_MHz": 1.1, "highest_NQR_line_MHz": 0.329}, "O4": {"Vzz_1e21_V_per_m2": -2.17, "asymmetry": 0.53, "isotope": "17O", "quadrupole_coupling_size_MHz": 1.34, "highest_NQR_line_MHz": 0.384}, "O5": {"Vzz_1e21_V_per_m2": 2.57, "asymmetry": 0.17, "isotope": "17O", "quadrupole_coupling_size_MHz": 1.59, "highest_NQR_line_MHz": 0.475}, "O6": {"Vzz_1e21_V_per_m2": 2.8, "asymmetry": 0.42, "isotope": "17O", "quadrupole_coupling_size_MHz": 1.73, "highest_NQR_line_MHz": 0.504}, "O7": {"Vzz_1e21_V_per_m2": -3.04, "asymmetry": 0.31, "isotope": "17O", "quadrupole_coupling_size_MHz": 1.88, "highest_NQR_line_MHz": 0.555}, "O8": {"Vzz_1e21_V_per_m2": 1.92, "asymmetry": 0.43, "isotope": "17O", "quadrupole_coupling_size_MHz": 1.19, "highest_NQR_line_MHz": 0.344}, "O9": {"Vzz_1e21_V_per_m2": 3.51, "asymmetry": 0.89, "isotope": "17O", "quadrupole_coupling_size_MHz": 2.17, "highest_NQR_line_MHz": 0.585}, "O10": {"Vzz_1e21_V_per_m2": 4.97, "asymmetry": 0.62, "isotope": "17O", "quadrupole_coupling_size_MHz": 3.08, "highest_NQR_line_MHz": 0.867}, "O11": {"Vzz_1e21_V_per_m2": 1.68, "asymmetry": 0.87, "isotope": "17O", "quadrupole_coupling_size_MHz": 1.04, "highest_NQR_line_MHz": 0.281}, "O12": {"Vzz_1e21_V_per_m2": 1.35, "asymmetry": 0.29, "isotope": "17O", "quadrupole_coupling_size_MHz": 0.836, "highest_NQR_line_MHz": 0.247}, "O13": {"Vzz_1e21_V_per_m2": 1.78, "asymmetry": 0.49, "isotope": "17O", "quadrupole_coupling_size_MHz": 1.1, "highest_NQR_line_MHz": 0.317}, "O14": {"Vzz_1e21_V_per_m2": 1.65, "asymmetry": 0.83, "isotope": "17O", "quadrupole_coupling_size_MHz": 1.02, "highest_NQR_line_MHz": 0.277}, "O15": {"Vzz_1e21_V_per_m2": -1.65, "asymmetry": 0.89, "isotope": "17O", "quadrupole_coupling_size_MHz": 1.02, "highest_NQR_line_MHz": 0.274}, "O16": {"Vzz_1e21_V_per_m2": 1.57, "asymmetry": 0.86, "isotope": "17O", "quadrupole_coupling_size_MHz": 0.97, "highest_NQR_line_MHz": 0.262}, "O17": {"Vzz_1e21_V_per_m2": -0.69, "asymmetry": 0.87, "isotope": "17O", "quadrupole_coupling_size_MHz": 0.426, "highest_NQR_line_MHz": 0.115}, "O18": {"Vzz_1e21_V_per_m2": 3.36, "asymmetry": 0.18, "isotope": "17O", "quadrupole_coupling_size_MHz": 2.08, "highest_NQR_line_MHz": 0.62}, "O19": {"Vzz_1e21_V_per_m2": 2.13, "asymmetry": 0.69, "isotope": "17O", "quadrupole_coupling_size_MHz": 1.32, "highest_NQR_line_MHz": 0.368}, "O20": {"Vzz_1e21_V_per_m2": 1.01, "asymmetry": 0.8, "isotope": "17O", "quadrupole_coupling_size_MHz": 0.622, "highest_NQR_line_MHz": 0.17}}}, "ground_state": {"method": "r²SCAN+U", "program": "our DFT code", "energy_above_hull_meV_per_atom": 16, "magnetic_order": "ferrimagnetic"}, "notes_on_the_results": {"notes": ["The gradient at Ni1, Ni2, Ni3, Ni4 and Ni5 is less sure than the known error says. In our repeats of gradients over 0.3 × 10²¹ V/m² that passed our other checks, our DFT code's and VASP's sizes differed by over a quarter at 17 of 48 sites of Ni and 12 of 44 of Ir, against 4% of all others.", "Where the asymmetry is near 1, Vzz's sign and axis say little.", "The remaining notes are on the crystal's structure and ground state.", "Learned potentials relaxed some other structures of this formula and put them higher, and DFT didn't calculate them, so one may still be lower."]}, "run_times": {"this_property": ["Our DFT code, r²SCAN+U single point with electric field gradients (50 atoms, 64 k-points, spin-polarised): 5.5 min on 16 vCPUs (Intel Xeon)."]}}